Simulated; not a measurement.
{"formula": "Tl3SbS4", "space_group": "P-1", "property": "Pockels effect", "method": {"name": "the symmetry of the structure as r²SCAN+rVV10 relaxed it, within 0.03 Å", "program": "dft", "known_error": "It is exact for that structure, but the relaxation can lose a weak distortion, and can't find one that the starting structure's symmetry forbids."}, "notes": ["The values leave out spin–orbit coupling.", "The remaining notes are on the crystal's structure and ground state.", "A measured crystal that otherwise matches it is reported with a distortion to a lower symmetry, which the calculated one lacks.", "The gap in r²SCAN+rVV10 is typically 20 to 30% too narrow, by our tests."], "values": {"largest_r_pm_per_V": 0.0, "largest_n3r_pm_per_V": 0.0, "largest_n3r_over_the_permittivity_along_the_field_pm_per_V": 0.0}, "structure": {"cell": {"a": 6.261, "b": 6.353, "c": 11.623, "alpha": 94.55, "beta": 98.6, "gamma": 103.88}, "sites": [["Tl", "2i", 0.0409, 0.0566, 0.2875], ["Tl", "2i", 0.2281, 0.7766, 0.006], ["Tl", "2i", 0.291, 0.7611, 0.4867], ["Sb", "2i", 0.442, 0.4784, 0.7567], ["S", "2i", 0.1866, 0.5456, 0.2289], ["S", "2i", 0.2444, 0.3135, 0.5683], ["S", "2i", 0.2816, 0.2978, 0.9037], ["S", "2i", 0.4433, 0.8485, 0.7732]], "relaxed_in": "r²SCAN+rVV10", "starting_structure": "a measured one from the Crystallography Open Database"}, "ground_state": {"method": "r²SCAN+rVV10", "program": "dft", "energy_above_hull_meV_per_atom": 0, "magnetic_order": "none"}, "notes_on_the_results": {"notes": ["It is zero, since the crystal has an inversion centre.", "The remaining notes are on the crystal's structure and ground state.", "The crystal's relaxation began in space group P1 with 16 atoms in the primitive cell, and ended within 0.03 Å of the higher symmetry of space group P-1."]}}